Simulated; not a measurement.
{"formula": "Nb4MoSb4", "space_group": "I4/m", "property": "surface energy and work function", "of": {"face": "(1 1 0)", "termination": "Sb, with Nb at 0.31 Å beneath it as cut"}, "method": {"name": "r²SCAN on a slab", "program": "dft", "known_error": "In our r²SCAN tests, work functions were 0.2 eV too low on average and up to 0.7 (37 faces of 16 crystals), and five elements' mean surface energies within 21% of measurement; compounds' are untested."}, "notes": ["The surface stress is rough: in our test on one face of a metal, it went from 0.8 to 1.9 N/m with the mesh and the thickness.", "The cut breaks 7.6 Nb–Nb (3.49 Å) and 7.6 Nb–Sb (2.81 Å) bonds per nm², for the two new faces together.", "The slab is bare and stoichiometric. A learned potential (PET-OMat) chose its cut and starting positions, from which r²SCAN relaxed it. A reconstruction may have been missed, and no other thickness was tried.", "The values leave out spin–orbit coupling."], "values": {"surface_energy_J_per_m2": 0.71, "work_function_eV": 4.08, "tensile_surface_stress_averaged_over_directions_N_per_m": -0.2, "outer_atoms_move_out_from_slab_middle_A": {"Sb": 0.03}}, "structure": {"cell": {"a": 10.282, "c": 3.618}, "sites": [["Nb", "8h", 0.3155, 0.3795, 0], ["Mo", "2a", 0, 0, 0], ["Sb", "8h", 0.057, 0.2909, 0]], "relaxed_in": "r²SCAN", "starting_structure": "a calculated one, made by putting other elements into a structure from the Materials Project or the Crystallography Open Database and relaxing it with the learned potential PET-OMat", "slab": {"atoms": 18, "thickness_A": 14.5, "surface_cell": {"a": 3.62, "b": 7.49, "gamma": 76.0}}}, "ground_state": {"method": "r²SCAN", "program": "dft", "energy_above_hull_meV_per_atom": 11, "magnetic_order": "none"}, "run_times": {"this_property": ["The learned potential PET-OMat, first guess at the structure, which DFT may not use (9 atoms): 8 s on 4 vCPUs (Intel Xeon).", "The learned potential PET-OMat, screening and relaxations of candidate slabs, 3 runs (at most 112 atoms): from 58 s (1 face) to 4.8 min (14 faces) on 16 vCPUs, summing to 6.8 min.", "r²SCAN relaxation in a fixed cell (18 atoms, 50 k-points, cell with vacuum, 6 steps): 4 s on one H100 GPU.", "r²SCAN relaxation in a fixed cell, 2 runs (cell with vacuum): 2.1 min (36 atoms, 30 k-points, 5 steps) and 2.2 min (27 atoms, 40 k-points, 10 steps) on 16 vCPUs (Intel Xeon).", "r²SCAN single point, 2 runs: 1.8 min (18 atoms, 120 k-points, cell with vacuum) and 1.8 min (9 atoms, 1,080 k-points) on 4 vCPUs (Intel Xeon 6975P-C).", "r²SCAN single point, 4 runs: from 21 s (9 atoms, 1,200 k-points) to 98 s (36 atoms, 60 k-points, cell with vacuum) on 16 vCPUs, summing to 3.5 min.", "Together these used 4.2 vCPU-hours and 4 s of an H100.", "These runs were for 3 cuts of its faces together."]}}